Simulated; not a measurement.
{"formula": "Ti4MnFe3", "space_group": "P4/mmm", "property": "magnetocrystalline anisotropy and orbital moments", "method": {"name": "r²SCAN with spin–orbit coupling, in the projected form, by second variation, summed by tetrahedra", "program": "dft", "known_error": "On 20 ferromagnetic metals in our tests, given their measured structures and orders, it had the measured easy direction for 16 and the anisotropy constant within a factor of two for 10, but another order can reverse its sign. r²SCAN has no unique form for spins that can tilt. On 60 random magnets with small cells, in the DFT code but with smearing, older PAW data and coarser k-meshes, the spin–orbit part in its multicollinear form, which we trust less, differed from the projected form's by a median of 21%, and had the other sign for 6. In the projected form, second variation came within 10% of self-consistent runs for 56 of the 58 of those that had both."}, "notes": ["The anisotropy is for 0 K, and includes the dipolar energy. We haven't tested the orbital moments against measurements.", "An element's sites are numbered as they come in the structure.", "The remaining notes are on the crystal's structure and ground state.", "r²SCAN puts the magnetic metals Cr, Fe and Co too low in energy beside many of their compounds, so one that has been made can seem unstable, most of all where that element is among its competing phases.", "r²SCAN can give a metal moments that are too large, or that the real one lacks, and can choose the wrong order."], "caution": "The crystal's structure or ground state is in some doubt; see the notes after the results.", "structure": {"cell": {"a": 2.945, "c": 11.838}, "sites": [["Ti", "2g", 0, 0, 0.1268], ["Ti", "2g", 0, 0, 0.3756], ["Mn", "1c", 0.5, 0.5, 0], ["Fe", "1d", 0.5, 0.5, 0.5], ["Fe", "2h", 0.5, 0.5, 0.2533]], "relaxed_in": "r²SCAN", "starting_structure": "a calculated one from the Alexandria database"}, "values": {"anisotropy_constant_MJ_per_m3": -0.087, "anisotropy_energy_meV_per_magnetic_atom": -0.056, "easy_plane_at_right_angles_to": "c", "direction_is_clear_of_the_k_point_error": true, "orbital_moments_μB": {"spins along c": {"Ti1": -0.005, "Mn": 0.014, "Fe2": 0.007}, "spins along a": {"Ti1": -0.006, "Mn": 0.015, "Fe2": 0.007}}}, "ground_state": {"method": "r²SCAN", "program": "dft", "energy_above_hull_meV_per_atom": 8, "magnetic_order": "antiferromagnetic", "kind_of_order_is_decided_in_this_method": false}, "notes_on_the_results": {"notes": ["In the calculated order, spins are parallel out to 11.78 Å, and opposed in all of the Mn–Mn pairs at 11.84 Å and in none at 12.14 Å. The real crystal's pattern can be another.", "Spin–orbit coupling is added to the collinear state by second variation. In r²SCAN the spin moments within atomic spheres are Ti1 ±0.38, Ti2 ±0.09, Mn ±1.33, Fe2 ±0.28 μB. The magnetic atoms are taken to be those of Mn.", "The spins lie in the plane at right angles to c. Along c they cost 0.056 meV per magnetic atom more, so K = −0.087 MJ/m³, to within about 0.007 from the k-points and how they are summed.", "In meV per magnetic atom, the energy along a less that along c is made of −0.0375 from spin–orbit coupling in second variation with smearing, −0.0073 from removing the smearing and −0.0111 from the dipolar fields between the atoms (without a sample's shape). Half the change in each element's spin–orbit energy is Ti −0.0070, Mn −0.0209, Fe −0.0103. That splits what two elements cause together equally between them, and would add up to the first part if second order were exact.", "Orbital moments are means over a site's atoms, projected on orthogonalised (Löwdin) atomic orbitals, in second variation, and positive where parallel to the atom's spin.", "The dipolar part is summed over the spin density of the run without spin–orbit coupling. It leaves out each atom's field on itself, taking an atom to be all the points that lie nearest to it.", "In its projected form, r²SCAN sees the spin density only along the direction that is being tested, so a tilt of the spins away from that direction has no exchange field.", "The finest k-mesh has 1,568 points. The directions' energies are summed on it by tetrahedra, which have no smearing but converge more slowly with the k-mesh. The density, the spin and orbital moments and the elements' shares have a Gaussian smearing of 0.1 eV. The PAW data and the cutoff, of 561 eV, are the defaults of the DFT code.", "The remaining notes are on the crystal's structure and ground state.", "The magnetic order is undecided, since the lowest states are too close to rank with confidence."]}, "run_times": {"this_property": ["r²SCAN single point (16 atoms, 196 k-points, spin-polarised): 31 s on 8 vCPUs (Intel Xeon).", "NumPy and SciPy, dipolar sum over the spin density: 6 s on 8 vCPUs (Intel Xeon).", "r²SCAN single point with force-theorem magnetic anisotropy, continued from the converged state, 2 runs (16 atoms, 196 k-points, spin-polarised): 78 s and 4.0 min (1,568-point k-mesh for the non-self-consistent bands) on 8 vCPUs (Intel Xeon).", "Together these used 47 vCPU-minutes."]}}